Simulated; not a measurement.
{"formula": "Bi3O2(PO4)2", "space_group": "P-1", "property": "band gap", "method": {"name": "HSE06, without phonons or spin–orbit coupling", "program": "dft", "known_error": "In our tests HSE06 and r²SCAN disagreed on which magnets are half-metals, as on Co₂MnSi and Co₂FeSi, and we have no test of one spin's gap against measurement."}, "notes": ["HSE06 exaggerates a metal's splitting of the spins, and can make a half-metal of one that really has no such gap, or no moments.", "The calculation keeps the crystal's symmetry, so it could miss a gap that needs orbitals or charges to order, or atoms to pair.", "The remaining notes are on the crystal's structure and ground state.", "Without a U, r²SCAN can turn an insulating oxide or halide with moments into a metal.", "r²SCAN can give a metal moments that are too large, or that the real one lacks, and can choose the wrong order."], "caution": "The crystal's structure or ground state is in some doubt; see the notes after the results.", "structure": {"cell": {"a": 6.762, "b": 7.561, "c": 9.344, "alpha": 106.56, "beta": 92.47, "gamma": 113.22}, "sites": [["Bi", "2i", 0.0649, 0.2165, 0.4297], ["Bi", "2i", 0.161, 0.8642, 0.9887], ["Bi", "2i", 0.3213, 0.3063, 0.8219], ["P", "2i", 0.157, 0.6042, 0.245], ["P", "2i", 0.4548, 0.7376, 0.7319], ["O", "2i", 0.0258, 0.3866, 0.8547], ["O", "2i", 0.0721, 0.0458, 0.8777], ["O", "2i", 0.1454, 0.3864, 0.1836], ["O", "2i", 0.1316, 0.6513, 0.4113], ["O", "2i", 0.1528, 0.104, 0.6085], ["O", "2i", 0.2707, 0.81, 0.7298], ["O", "2i", 0.3649, 0.5025, 0.6597], ["O", "2i", 0.3766, 0.7552, 0.223], ["O", "2i", 0.3635, 0.1572, 0.3475], ["O", "2i", 0.4592, 0.2047, 0.0966]], "relaxed_in": "r²SCAN", "starting_structure": "a calculated one from the Materials Project"}, "values": {"band_gap_eV": 0.0, "gap_of_one_spin_eV": 5.01, "sizes_of_the_largest_moments_within_atomic_spheres_μB": {"O": 0.12}}, "ground_state": {"method": "r²SCAN", "program": "dft", "energy_above_hull_meV_per_atom": 84, "band_gap_eV": 0.0, "band_gap_with_spin_orbit_eV": 0.0, "magnetic_order": "ferromagnetic", "kind_of_order_is_decided_in_this_method": false}, "notes_on_the_results": {"notes": ["The bands touch, cross or nearly do, so any gap is under 0.05 eV.", "The band edges aren't followed once the gap has closed, so how far the bands overlap or have crossed is unknown.", "It is a half-metal in HSE06: the majority spin has a gap of 5.01 eV, with the Fermi level about 0.3 eV above the gap's lower edge.", "In r²SCAN it isn't a half-metal.", "The remaining notes are on the crystal's structure and ground state.", "Another structure of this formula, one from the Materials Project in space group P-1 too but with its atoms arranged differently, lies 29 meV per atom below the crystal.", "The magnetic order is undecided, since the lowest states are too close to rank with confidence.", "The ground state's Fermi level lies about 0.3 eV below a gap of about 4.0 eV, with 2 holes between them for every 30 atoms.", "By the formula's charges, its Bi has a partly filled s shell, so in the real crystal those ions may split into two valences, and have no moments. In our tests the lowest forms of BaBiO₃, SrBiO₃ and BiO₂ had two Bi sites and no moments."]}, "run_times": {"this_property": ["HSE06 single point with band energies (30 atoms, 48 k-points, bands at 11 k-points, spin-polarised): 2.0 min on 32 vCPUs (Intel Xeon)."]}}